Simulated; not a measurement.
{"formula": "Y3Fe7Al2", "space_group": "R-3m", "property": "electric field gradients and quadrupole couplings", "method": {"name": "r²SCAN", "program": "dft", "known_error": "In our tests on 74 crystals, none a known magnet or with a U, 83 quadrupole couplings lay typically 10% from the measured ones, but small ones can be far off, and in four salts with nearly degenerate d orbitals Fe's Mössbauer splittings were mostly 1.6 to 3 times too large."}, "notes": ["The gradients are for atoms at rest. Vzz is the tensor's principal value of largest size. A coupling is the size of eQVzz/h, for the isotope's tabulated quadrupole moment Q (Stone, IAEA, INDC(NDS)-0833, 2021). A site's number counts its element's sites in the structure's order.", "The gradients are those of the magnetic state, whose order, uneven filling of the orbitals or slight distortion can give a site a gradient or an asymmetry that the structure's symmetry forbids. Where it makes a site's atoms differ, the largest is given. An NQR line leaves out the hyperfine field of that order, which would split it.", "The remaining notes are on the crystal's structure and ground state.", "r²SCAN puts the magnetic metals Cr, Fe and Co too low in energy beside many of their compounds, so one that has been made can seem unstable, most of all where that element is among its competing phases.", "r²SCAN can give a metal moments that are too large, or that the real one lacks, and can choose the wrong order."], "caution": "Some of these results are doubtful; see the notes after them.", "structure": {"cell": {"a": 5.226, "c": 24.727}, "sites": [["Y", "3a", 0, 0, 0], ["Y", "6c", 0, 0, 0.1411], ["Fe", "3b", 0, 0, 0.5], ["Fe", "18h", 0.1639, 0.8361, 0.4165], ["Al", "6c", 0, 0, 0.332]], "relaxed_in": "r²SCAN", "starting_structure": "a calculated one from the Alexandria database"}, "values": {"sites": {"Y1": {"Vzz_1e21_V_per_m2": 1.48, "asymmetry": 0.0}, "Y2": {"Vzz_1e21_V_per_m2": 0.21, "asymmetry": 0.0}, "Fe1": {"Vzz_1e21_V_per_m2": -6.63, "asymmetry": 0.0}, "Fe2": {"Vzz_1e21_V_per_m2": -6.64, "asymmetry": 0.03}, "Al": {"Vzz_1e21_V_per_m2": -2.67, "asymmetry": 0.0, "Vzz_axis": "along c", "isotope": "27Al", "quadrupole_coupling_size_MHz": 9.46, "highest_NQR_line_MHz": 2.84}}}, "ground_state": {"method": "r²SCAN", "program": "dft", "energy_above_hull_meV_per_atom": 39, "magnetic_order": "ferromagnetic"}, "notes_on_the_results": {"notes": ["By Löwdin's projections, Al's p orbital along the axis of Vzz holds 1.00 electrons, and the two across it 0.83 each on average. These counts move charge from anions to cations, so they compare only between sites with like neighbours, and to about 0.03 electron. In our tests an imbalance of under 0.2 electron followed the gradient poorly.", "At Y1, Y2, Fe1 and Fe2, a coarser mesh of k-points may change the gradient by up to a quarter, or by 0.04 × 10²¹ V/m² where it is small."]}, "run_times": {"this_property": ["r²SCAN single point with electric field gradients, 2 runs (12 atoms, spin-polarised): 23 s (500 k-points) and 53 s (1,323 k-points) on 16 vCPUs (AMD EPYC).", "r²SCAN single point (12 atoms, 512 k-points, spin-polarised): 36 s on 16 vCPUs (AMD EPYC).", "Together these used 30 vCPU-minutes."]}}